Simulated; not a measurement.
{"formula": "SrAcCuO4", "space_group": "Cmcm", "property": "effective masses", "method": {"name": "r²SCAN without spin–orbit coupling or phonons, as the bare bands' conductivity masses, averaged over each edge's carriers at 300 K", "program": "The DFT code and BoltzTraP2 26.3.1", "known_error": "We have no test on magnets, whose masses depend strongly on the functional."}, "notes": ["A carrier's mass is the harmonic mean over directions.", "The distance to the next band is the least at one k-point, among the states within 0.1 eV of the edge.", "The moments are held in their order, which a real crystal may have lost at 300 K. Another order, even of nearly the same energy, can halve or double a heavy mass.", "Values are capped at 50 mₑ. A heavier mass is only rough, and the interpolation's noise can make it far too light.", "Coordinates of k are in the reciprocal axes of the conventional cell.", "The remaining notes are on the crystal's structure and ground state.", "r²SCAN can choose the wrong magnetic order, or give one to a crystal that really has none."], "caution": "Some of these results are doubtful; see the notes after them.", "values": {"electron_mass_mₑ": 2.1, "electron_masses_by_direction_mₑ": {"along a": 1.5, "along b": 1.9, "along c": 3.4}, "electron_density_of_states_mass_mₑ": 2.0, "effective_density_of_conduction_states_at_300_K_per_cm3": 7.1e+19, "conduction_bottom_at": "zone-boundary point k = (0, 0, 0.5)", "distance_to_the_next_conduction_band_of_its_spin_eV": 0.23, "hole_mass_mₑ": 0.44, "hole_masses_by_direction_mₑ": {"along a": 0.29, "along c": 0.3, "along b": "over 50"}, "hole_density_of_states_mass_mₑ": 1.5, "effective_density_of_valence_states_at_300_K_per_cm3": 4.7e+19, "valence_top_at": "zone-boundary point k = (0, 0, 0.5)", "distance_to_the_next_valence_band_of_its_spin_eV": 0.22}, "structure": {"cell": {"a": 5.475, "b": 12.783, "c": 5.487}, "sites": [["Sr", "4c", 0, 0.1096, 0.25], ["Cu", "4c", 0, 0.7512, 0.25], ["Ac", "4c", 0, 0.3871, 0.25], ["O", "4c", 0, 0.584, 0.25], ["O", "4c", 0, 0.9123, 0.25], ["O", "8d", 0.25, 0.25, 0]], "relaxed_in": "r²SCAN", "starting_structure": "a calculated one from the Alexandria database"}, "ground_state": {"method": "r²SCAN", "program": "dft", "energy_above_hull_meV_per_atom": 0, "magnetic_order": "antiferromagnetic"}, "notes_on_the_results": {"notes": ["Holes, whose edge lies at the zone-boundary point k = (0, 0, 0.5): 0.29 mₑ along a, 0.30 along c and 180 along b, with a harmonic mean of 0.44. Their density-of-states mass, with all bands and valleys, is 1.52 mₑ. At the edge's own wavevector, the next band of its spin lies 0.66 eV lower. Among the states within 0.1 eV of the edge, that vertical distance falls to about 0.22 eV.", "The gap of these bands, 0.65 eV, is well under HSE06's, 1.93, but HSE06 can overstate the gaps of such compounds, so either may be the nearer.", "The remaining notes are on the crystal's structure and ground state.", "Without a U, the gap in r²SCAN of a compound with moments on an open d shell can be several times too narrow."]}, "run_times": {"this_property": ["r²SCAN single point with band energies, 6 runs (14 atoms, 200 k-points, spin-polarised): from 60 s (bands at 257 k-points) to 2.6 min (bands at 320 k-points) on 16 vCPUs, summing to 10 min.", "BoltzTraP2, band interpolation and Boltzmann transport (14 atoms, 8 bands, 813 irreducible k-points): 34 s on 4 vCPUs (AMD EPYC).", "Together these used 2.7 vCPU-hours."]}}